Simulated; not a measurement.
{"formula": "Ca3SiO5", "space_group": "R3m", "property": "self-trapping of a carrier as a small polaron", "of": {"carrier": "electron"}, "method": {"name": "r²SCAN supercell at one k-point, searched from several distortions in PBEsol, with the carrier's self-interaction avoided by taking its energy from an orbital of the distorted, neutral cell and its forces from a run with a twentieth of it, and corrected for the cell's size", "program": "VASP 6.6.1, with our DFT code for the permittivities, and pydefect 0.10.1 for the correction", "known_error": "In 34 cases in oxides and halides, of which only three were free holes, it agreed with measurement on whether a carrier traps itself."}, "notes": ["A starting distortion around a single atom was calculated for Ca, and for no other element.", "The remaining notes are on the crystal's structure and ground state.", "The gap in r²SCAN is typically 20 to 30% too narrow, by our tests."], "caution": "Some of these results are doubtful; see the notes after them.", "structure": {"cell": {"a": 7.118, "c": 25.142}, "sites": [["Ca", "9b", 0.1505, 0.8495, 0], ["Ca", "9b", 0.1663, 0.8337, 0.7769], ["Ca", "9b", 0.1828, 0.8172, 0.5547], ["Si", "3a", 0, 0, 0.2239], ["Si", "3a", 0, 0, 0.4379], ["Si", "3a", 0, 0, 0.6587], ["O", "3a", 0, 0, 0.059], ["O", "3a", 0, 0, 0.1595], ["O", "3a", 0, 0, 0.3721], ["O", "3a", 0, 0, 0.5928], ["O", "3a", 0, 0, 0.8294], ["O", "3a", 0, 0, 0.945], ["O", "9b", 0.1239, 0.8761, 0.6815], ["O", "9b", 0.125, 0.875, 0.4599], ["O", "9b", 0.208, 0.792, 0.9109]], "relaxed_in": "r²SCAN", "starting_structure": "a calculated one from the Materials Project"}, "values": {"trapping_energy_eV": 0.0}, "ground_state": {"method": "r²SCAN", "program": "our DFT code", "energy_above_hull_meV_per_atom": 52, "magnetic_order": "none"}, "notes_on_the_results": {"notes": ["The perfect crystal gains by a distortion that a defect or a carrier set off in another calculation, so it is probably unstable at 0 K, and these numbers are for the undistorted form.", "The supercell has 108 atoms, and its images lie 11.7 Å apart. In that cell, at one mean-value k-point, away from Γ, VASP relaxed four starting distortions with PBEsol, and then with r²SCAN the lowest that stayed localised and the likeliest that didn't. In r²SCAN, at that k-point, the undistorted cell's lowest empty orbital is 52% on O and 45% on Ca, counting only what lies within spheres about the atoms, which would miss much of it if it is s-like. The electron's level is the energy of the lowest empty orbital of the distorted, neutral cell.", "A localised electron is only metastable, and costs 0.11 eV more than a free one at the conduction-band bottom. So the trapping energy is given as 0. Its level lies 1.30 eV below that edge, and the distortion costs 1.41 eV.", "18% of its orbital is on one Ca, with 35% in all on two more Ca and 26% in all on three O nearby. The first Ca's 6 bonds to O, of 2.39 to 2.45 Å, lengthen by between 0.00 and 0.13 Å.", "These energies already include pydefect's correction for the cell's small size, mostly for the ions' polarisation beyond it. It lowers the electron's energy by 0.39 eV and deepens its level by 0.77 eV, but those parts depend on the supercell, and only the totals belong to the crystal. The correction uses a high-frequency permittivity of 3.0, and a static permittivity of 8.9 to 10.8 by axis.", "The remaining notes are on the crystal's structure and ground state.", "Another structure of this formula, one from the Materials Project in space group P-1, lies 36 meV per atom below the crystal."]}, "run_times": {"this_property": ["Our DFT code, r²SCAN single point (27 atoms, 25 k-points): 12 s on 4 vCPUs (AMD EPYC).", "Our DFT code, r²SCAN DFPT Γ-point phonons, permittivity and Born charges with their ground state (27 atoms, 25 k-points, further k-points of its own for the field's response): 68 s on 16 vCPUs (AMD EPYC).", "pydefect, finite-size charge corrections, 3 runs: 3 to 6 s each on 4 vCPUs, summing to 12 s."]}}